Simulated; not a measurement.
{"formula": "Li4Ba3Sb4", "space_group": "Immm", "property": "plasma frequency and Fermi velocity", "method": {"name": "r²SCAN+rVV10", "program": "The DFT code and BoltzTraP2 26.3.1", "known_error": "In our tests on 28 metals, its plasma frequencies missed the measured ones by 13% in the median and were mostly too high, most of all in the magnets Fe and FeSn, at 1.7 and 2.6 times the measured."}, "notes": ["BoltzTraP2 interpolated the bands from 766 irreducible k-points. The sums over the Fermi surface are at 300 K, without spin–orbit coupling. The plasma frequency is Drude's, unscreened. All electrons are taken to have one mean free path λ, which isn't calculated. Correlations that make electrons heavier are left out."], "caution": "Some of these results are doubtful; see the notes after them.", "structure": {"cell": {"a": 5.006, "b": 7.627, "c": 16.466}, "sites": [["Li", "8l", 0, 0.3065, 0.3246], ["Ba", "2a", 0, 0, 0], ["Ba", "4j", 0.5, 0, 0.3677], ["Sb", "4h", 0, 0.1854, 0.5], ["Sb", "4i", 0, 0, 0.2131]], "relaxed_in": "r²SCAN+rVV10", "starting_structure": "a calculated one from the Materials Project"}, "values": {"plasma_frequency_eV": 0.69, "rms_fermi_velocity_1e5_m_per_s": 2.8, "resistivity_times_mean_free_path_1e-16_ohm_m2": 315, "lowest_plasma_frequency_eV": 0.16, "highest_plasma_frequency_eV": 1.0, "resistivity_times_mean_free_path_along_best_axis_1e-16_ohm_m2": 157, "resistivity_times_mean_free_path_along_worst_axis_1e-16_ohm_m2": null}, "ground_state": {"method": "r²SCAN+rVV10", "program": "dft", "energy_above_hull_meV_per_atom": 0, "magnetic_order": "none"}, "notes_on_the_results": {"notes": ["The plasma frequency is 1.00 eV along b, 0.63 along a and 0.16 along c, with a root mean square of 0.69. On their own k-mesh, these sums have 0.066 states per eV and atom at the Fermi level.", "The resistivity times λ is 157 × 10⁻¹⁶ Ω m² along b, 339 along a and 4300 along c, with a harmonic mean of 315. A product of over 999 isn't given as a value, since it is only rough, and the k-mesh's noise can make it far too low.", "A plasma frequency under 0.2 eV may be mostly the k-mesh's noise.", "In this method it has few carriers, whose number rests on a slight overlap of the bands, so these figures are only rough.", "The remaining notes are on the crystal's structure and ground state.", "The ground state's bands, in r²SCAN+rVV10, touch or overlap only slightly, and that functional can close a real gap."]}, "run_times": {"this_property": ["r²SCAN+rVV10 single point with band energies, 7 runs (11 atoms, 135 k-points): from 10 s (bands at 50 k-points) to 35 s (bands at 766 k-points) on 16 vCPUs (AMD EPYC), summing to 2.2 min.", "BoltzTraP2, band interpolation and Boltzmann transport, 4 runs (11 atoms, 4 bands): from 3 s (50 irreducible k-points) to 5 s (766 irreducible k-points) on 4 vCPUs (AMD EPYC), summing to 14 s.", "Together these used 36 vCPU-minutes."]}}